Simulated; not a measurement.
{"film": "amorphous In–Ga–Zn oxide (In:Ga:Zn = 3:2:1)", "defect": "one added H", "series": "Added H atoms in amorphous In–Ga–Zn oxide (In:Ga:Zn = 3:2:1), from site to site", "method": "Plane-wave PAW DFT in our DFT code, at the one k-point (¼, ¼, ¼) and at the film's own fixed lattice. r²SCAN found the structures, with the middle of a smooth cutoff at 330 eV in the searches and then at 540 eV. HSE06, DD-PBE0 and HISS are single points at those structures, at 510 eV. DD-PBE0 has 1/ε∞ = 0.267 of exact exchange, by the film's calculated ε∞, and HISS is a double range-separated hybrid. An even number of electrons was relaxed without spin, and then tested for a lower magnetic state in r²SCAN, but in the hybrids only at saddles with a narrow gap. \"HSE06, relaxed\" is no single point, but has each structure converged again in HSE06. At each charge DFT relaxed starting structures about the site, and for a full shell that stayed there a learned potential proposed more. The lowest form at the site was taken, which needn't be the lowest in the cell. Where hops were searched, it then settled, step by step, into any lower minimum that it reaches with its electrons kept, either over less than 0.2 eV or, if that minimum is no hop away, by a way no higher than its lowest hop. Values are for the settled form unless they say otherwise. H was searched throughout one sphere, of radius 3.5 Å about an O, so its forms lie at different places. At +1 it's a hydroxyl. At −1 it was searched as H⁻ on metal, and separately as a hydroxyl beside two electrons that metals trap within 4.2 Å of the H, and a level takes the lower of those in each method unless it says otherwise. That second search mostly began by drawing two metals together as the O between them made way. It had no learned potential, hops or settling, so how fast its form arises is unknown, and charge 0 wasn't started from it. A hop moves an O or H by over 1.5 Å to another site, or changes what an H is bonded to. It keeps any trapped electrons at every minimum and saddle on its way, and in r²SCAN has a barrier back of at least 0.15 eV. Its barrier is r²SCAN's highest saddle over the start, with no zero-point energy or correction for images. Where it has several, those within 0.1 eV of that one were tested too, and some lower ones, as where its prefactor is large. Its rate adds the waiting time over any of them that lengthens the wait by a quarter or more in some method. An untested one may still be the slowest. A rate is along that one way, and counts no time in any minimum but the start. A hop's end may fall further. A single hop may be undone, so these aren't the activation energies of diffusion. Climbing-image nudged elastic bands (NEBs) ran towards the likeliest neighbouring minima. A saddle was sought at each hump, and any that converged was relaxed down both sides, until saddles, or NEBs with no hump, joined the two ends, or a few rounds had run. The lowest hops found are given, with each sort of end in turn. Rates are from harmonic transition-state theory with quantum modes and no thermal expansion, times Skodje and Truhlar's tunnelling factor for a parabolic barrier. A prefactor is one saddle's rate divided by exp(−barrier/kT), so it includes the zero-point energy, which the barrier leaves out. Every method's rate has r²SCAN's prefactor, in which any other mode within 15 cm⁻¹ of zero counts as 15. The modes are the whole cell's, at the lower cutoff. Structures and charges are r²SCAN's. In, Ga and Zn count as bonded to O within 2.65, 2.35 and 2.5 Å, and to H within 2.45, 2.2 and 2.25. A bond to O is broken or made if it passes that by 0.15 Å on both sides. Coordinates are in Å from the O, the vacant site, the H or the middle of two H.", "film's_making": "The film is modelled by 8 cubic, periodic and stoichiometric cells of 174 atoms, with no surface and no hydrogen of their own. A learned potential cooled each from a melt, at 10 K/ps from 1,900 to 700 K, at no pressure. r²SCAN relaxed the cells to zero pressure, though a cube keeps a shear stress of about 1 GPa, and aged them: it put a vacancy (neutral, and +2) or a proton at each O, or a hydride beside each metal atom, relaxed, undid that and relaxed again, and kept any form that was over 0.04 eV lower with no O–O or metal–metal bond. A wider search can still find lower ones. A sputtered or ALD film isn't made so, and its structure may differ.", "known_errors": "At 34 sites r²SCAN's search was repeated with twice the effort and another seed. Of their 50 lowest barriers, 37 stayed within 0.05 eV. The rest moved by a median of 24%, and three several-fold, mostly as the defect began in another form. At the full cutoff and with opposite finite differences, 12 hops' r²SCAN prefactors moved by 0.08 of a decade (root mean square; 20%), but the harmonic approximation itself wasn't tested. Converged again in cells eight times as large, in r²SCAN at the lower cutoff, 61 barriers moved by 0.10 eV (root mean square; 12% of their mean), and most where the defect rearranges the film widely. Nine more had saddles whose filled level lay over r²SCAN's conduction edge or within 0.3 eV of it, and at least four of those ionised. Even with their electrons kept at the defect, the nine fell by 25% on average (17% in HSE06 at those structures), and two by over 75%. At the same structures, 31 r²SCAN barriers differed in VASP by 0.05 eV (root mean square; 6%). Against the RPA at the same structures, 36 barriers of defects with H were on average 12% lower in r²SCAN, and 7 to 8% in HSE06 and DD-PBE0, while HISS's scattered by 12%. For 24 of bare vacancies, the root mean square difference was 5% in HSE06 and DD-PBE0, 10% in r²SCAN and 14% in HISS. ", "lab_check": "We found no measurement of single hops in a film, or of H⁻'s, so only H⁺'s long-range diffusion was tested. For H⁺ in crystalline In₂O₃, HSE06's diffusivity at 450 °C was 6 times the measured one, within our bar of 30 times, but its activation energy was 44% (0.21 eV) too high, which misses our bar of 25%. In amorphous InGaZnO₄, HSE06's diffusivity (a geometric mean of eight cells) was off from four measured ones by a factor of 12 (from the logarithms' root mean square), within the bar of 30, being about 12 times too low at 100 °C and 19 times too high at 400. Its activation energy was 54% (0.44 eV) over the slope through those four, which misses the bar of 25%, and the other methods' were 46 to 68% over. The search was widened after the first comparison, in which HSE06 had a factor of 14 and 61%. The four are from one study, by way of a later paper's figure, of films rich in H whose ratio we took to be 1:1:1, and don't lie on one line: deuterium's slope up to 200 °C is 0.89 eV, and H's from 300 °C is 1.29. In crystalline ZnO, where we set no bar as measured slopes disagree, HSE06's diffusivity at 300 °C was about 85 times two measured ones, which traps may lower. Models of films' anneals and transistors' drift that were built on like calculations have missed their tests against measurements.", "cell": {"atoms": "In36 Ga24 Zn12 O102", "side_Å": 13.08, "film's_density_g/cm³": 6.15}, "site": "cell 8, site 129, an O that was chosen at random, apart from its cell's others", "charges": [{"charge": "+1", "start": {"hydrogen_is": "a hydroxyl", "hydrogen": [{"nearest_O_Å": 1.0, "next_O_Å": 1.67, "between_those_O_Å": 2.66, "nearest_O's_metals": "Ga at 1.90 Å (4 O), Zn at 2.00 Å (5 O)", "Bader_charge_e": 0.62}]}, "search": "34 relaxations at neighbouring places, 49 NEBs and 54 saddles", "hops": [{"hop": "the proton moves to another O", "saddles_on_the_way": 1, "H_moves_Å": [1.79], "film's_change": {"furthest_move": "In by 0.96 Å", "move_over_0.5_Å": "1 In and 1 O", "bonds_broken": "1 In–O", "bonds_made": "2 In–O"}, "saddle": {"its_unstable_mode_moves_most": "H", "hydrogen": [{"nearest_O_Å": 1.205, "next_O_Å": 1.26, "between_those_O_Å": 2.46, "nearest_O's_metals": "Zn at 1.98 Å (5 O), In at 2.16 Å (5 O), In at 2.30 Å (6 O)", "Bader_charge_e": 0.62}], "atoms_within_3.5_Å_of_the_moving_H_xyz": "H 0.00 0.00 0.00; O -0.66 -0.77 0.66; O 0.56 0.88 -0.70; Zn -0.91 1.34 -1.88; Zn -2.38 -0.73 -0.31; O 1.13 -1.86 -1.48; Ga 2.40 0.88 -0.69; In 1.24 1.24 2.01; In 0.26 -2.68 0.26; O 2.63 0.07 0.97; O -1.58 -0.57 -2.32; O -2.47 1.40 -0.60; O -0.04 2.79 1.37; Ga -0.11 -1.55 -2.81; In -1.65 -0.98 2.73; O 0.38 -0.14 3.33; In -2.10 2.56 1.09", "imaginary_wavenumber_cm⁻¹": 887}, "end": {"hydrogen_is": "a hydroxyl", "hydrogen": [{"nearest_O_Å": 0.97, "next_O_Å": 2.45, "between_those_O_Å": 3.23, "nearest_O's_metals": "Zn at 2.01 Å (5 O), In at 2.22 Å (5 O), In at 2.31 Å (6 O)", "Bader_charge_e": 0.58}]}, "end_over_the_start_eV": {"r²SCAN": 0.2, "HSE06": 0.24, "DD-PBE0": 0.24, "HISS": 0.24, "HSE06, relaxed": 0.23}, "barrier_eV": {"r²SCAN": 0.49, "HSE06": 0.49, "DD-PBE0": 0.5, "HISS": 0.51, "HSE06, relaxed": 0.49}, "barrier's_range_across_methods": {"eV": 0.03, "percent_of_their_mean": 5}, "repeats": [{"method": "r²SCAN in VASP 6.6.1, with its usual PAW potentials (In_d, Ga_d, Zn, O and H), at 600 eV and at the same k-point and structures. Where a filled level lies within 0.5 eV of the conduction edge, the lower of a singlet and a triplet is taken. A charged cell's PBEsol start warns of BRMIX, as it begins from neutral atoms.", "barrier_eV": 0.49}], "zero-point_change_eV": -0.11, "rates": {"100 °C": {"prefactor_THz": 260.0, "log10_of_the_rate_per_second": {"r²SCAN": 7.9, "HSE06": 7.8, "DD-PBE0": 7.7, "HISS": 7.5, "HSE06, relaxed": 7.9}, "range_in_decades": 0.4, "H's_rate_over_D's": 4.6}, "250 °C": {"prefactor_THz": 82.0, "log10_of_the_rate_per_second": {"r²SCAN": 9.2, "HSE06": 9.2, "DD-PBE0": 9.1, "HISS": 9.0, "HSE06, relaxed": 9.2}, "range_in_decades": 0.3, "H's_rate_over_D's": 2.9}, "400 °C": {"prefactor_THz": 46.0, "log10_of_the_rate_per_second": {"r²SCAN": 10.0, "HSE06": 10.0, "DD-PBE0": 9.9, "HISS": 9.8, "HSE06, relaxed": 10.0}, "range_in_decades": 0.2, "H's_rate_over_D's": 2.3}}}, {"hop": "the proton moves to another O", "saddles_on_the_way": 3, "H_moves_Å": [4.34], "film's_change": {"furthest_move": "In by 0.61 Å", "move_over_0.5_Å": "1 In and 2 O", "bonds_broken": "1 In–O", "bonds_made": "3 In–O"}, "saddle": {"its_unstable_mode_moves_most": "Zn", "hydrogen": [{"nearest_O_Å": 1.035, "next_O_Å": 1.51, "between_those_O_Å": 2.51, "nearest_O's_metals": "Zn at 1.99 Å (5 O), In at 2.19 Å (5 O), In at 2.42 Å (6 O)", "Bader_charge_e": 0.6}], "atoms_within_3.5_Å_of_the_moving_H_xyz": "H 0.00 0.00 0.00; O 0.54 -0.87 -0.14; O -0.26 1.45 0.36; Zn 2.00 0.44 0.15; In -2.30 -1.12 -0.66; In -1.14 0.94 2.20; Ga -1.45 2.08 -0.88; In 0.84 -1.45 -2.24; O -2.00 0.68 -1.98; O -2.77 0.26 0.99; In 0.51 -2.54 1.61; O -0.65 -1.08 2.83; O -1.10 -2.07 -2.16; O 1.92 -1.26 2.35; O 2.50 1.81 -1.26; O 2.91 -0.78 -1.73", "imaginary_wavenumber_cm⁻¹": 70}, "end": {"hydrogen_is": "a hydroxyl", "hydrogen": [{"nearest_O_Å": 0.967, "next_O_Å": 2.21, "between_those_O_Å": 2.8, "nearest_O's_metals": "Zn at 2.00 Å (4 O), In at 2.21 Å (5 O), In at 2.47 Å (6 O)", "Bader_charge_e": 0.53}]}, "end_over_the_start_eV": {"r²SCAN": 0.6, "HSE06": 0.55, "DD-PBE0": 0.53, "HISS": 0.43, "HSE06, relaxed": 0.54}, "barrier_eV": {"r²SCAN": 0.76, "HSE06": 0.73, "DD-PBE0": 0.73, "HISS": 0.71, "HSE06, relaxed": 0.72}, "barrier's_range_across_methods": {"eV": 0.04, "percent_of_their_mean": 6}, "zero-point_change_eV": -0.01, "rates": {"100 °C": {"prefactor_THz": 2.2, "log10_of_the_rate_per_second": {"r²SCAN": 2.1, "HSE06": 2.6, "DD-PBE0": 2.5, "HISS": 2.7, "HSE06, relaxed": 2.6}, "range_in_decades": 0.6, "H's_rate_over_D's": 1.3}, "250 °C": {"prefactor_THz": 1.9, "log10_of_the_rate_per_second": {"r²SCAN": 5.0, "HSE06": 5.3, "DD-PBE0": 5.3, "HISS": 5.4, "HSE06, relaxed": 5.3}, "range_in_decades": 0.4, "H's_rate_over_D's": 1.2}, "400 °C": {"prefactor_THz": 1.7, "log10_of_the_rate_per_second": {"r²SCAN": 6.5, "HSE06": 6.8, "DD-PBE0": 6.8, "HISS": 6.9, "HSE06, relaxed": 6.8}, "range_in_decades": 0.3, "H's_rate_over_D's": 1.2}}}, {"hop": "the proton moves to another O", "saddles_on_the_way": 2, "H_moves_Å": [2.94], "film's_change": {"furthest_move": "O by 0.52 Å", "move_over_0.5_Å": "1 O", "bonds_made": "2 In–O"}, "saddle": {"its_unstable_mode_moves_most": "H", "hydrogen": [{"nearest_O_Å": 1.154, "next_O_Å": 1.31, "between_those_O_Å": 2.46, "nearest_O's_metals": "Ga at 1.89 Å (4 O), In at 2.08 Å (5 O)", "Bader_charge_e": 0.61}], "atoms_within_3.5_Å_of_the_moving_H_xyz": "H 0.00 0.00 0.00; O -0.07 -0.78 -0.85; O 0.00 0.74 1.08; Ga -1.04 -2.06 0.15; Zn -1.95 0.85 0.94; In 1.98 -0.93 -1.16; Ga 1.54 0.39 2.02; O -2.55 -1.12 0.59; O 2.77 -0.05 0.69; O 0.12 -2.51 1.48; O -2.31 1.59 -0.91; O 2.03 0.97 -2.00", "imaginary_wavenumber_cm⁻¹": 521}, "end": {"hydrogen_is": "a hydroxyl", "hydrogen": [{"nearest_O_Å": 0.986, "next_O_Å": 1.91, "between_those_O_Å": 2.87, "nearest_O's_metals": "Ga at 1.98 Å (4 O), In at 2.15 Å (5 O), In at 2.53 Å (6 O)", "Bader_charge_e": 0.61}]}, "end_over_the_start_eV": {"r²SCAN": 0.63, "HSE06": 0.67, "DD-PBE0": 0.67, "HISS": 0.69, "HSE06, relaxed": 0.67}, "barrier_eV": {"r²SCAN": 0.85, "HSE06": 0.92, "DD-PBE0": 0.94, "HISS": 1.04, "HSE06, relaxed": 0.92}, "barrier's_range_across_methods": {"eV": 0.19, "percent_of_their_mean": 21}, "zero-point_change_eV": -0.13, "rates": {"100 °C": {"prefactor_THz": 200.0, "log10_of_the_rate_per_second": {"r²SCAN": 2.9, "HSE06": 1.8, "DD-PBE0": 1.6, "HISS": 0.2, "HSE06, relaxed": 1.9}, "range_in_decades": 2.6, "H's_rate_over_D's": 2.9}, "250 °C": {"prefactor_THz": 79.0, "log10_of_the_rate_per_second": {"r²SCAN": 5.7, "HSE06": 5.0, "DD-PBE0": 4.8, "HISS": 3.9, "HSE06, relaxed": 5.1}, "range_in_decades": 1.9, "H's_rate_over_D's": 2.2}, "400 °C": {"prefactor_THz": 48.0, "log10_of_the_rate_per_second": {"r²SCAN": 7.3, "HSE06": 6.8, "DD-PBE0": 6.6, "HISS": 5.9, "HSE06, relaxed": 6.8}, "range_in_decades": 1.5, "H's_rate_over_D's": 1.8}}}], "notes": ["It also shifts to and from a neighbouring place, over less than 0.2 eV and with too low a barrier back to count as a hop."]}, {"charge": "−1", "start": {"hydrogen_is": "H on metal", "hydrogen": [{"nearest_O_Å": 2.389, "its_metals": "In at 1.86 Å (4 O), In at 2.17 Å (5 O)", "Bader_charge_e": -0.47}]}, "search": "22 relaxations at neighbouring places, 16 NEBs and 24 saddles", "ionising": "It can give electrons to the conduction band, as it becomes a hydroxyl. In r²SCAN the lowest such way found has its top 0.78 eV over the start. That is only an upper bound, and has no rate, since the band lies well over its true edge at this k-point.", "hops": [{"hop": "H moves among the metals", "saddles_on_the_way": 1, "H_moves_Å": [3.4], "film's_change": {"furthest_move": "O by 1.11 Å", "move_over_0.5_Å": "1 O", "bonds_broken": "2 In–O", "bonds_made": "1 In–O"}, "saddle": {"its_unstable_mode_moves_most": "H", "hydrogen": [{"nearest_O_Å": 2.246, "its_metals": "In at 1.74 Å (5 O), Ga at 2.11 Å (5 O)", "Bader_charge_e": -0.37}], "atoms_within_3.5_Å_of_the_moving_H_xyz": "H 0.00 0.00 0.00; In -1.67 -0.36 -0.30; Ga 0.92 -1.88 0.24; O 1.85 -0.69 -1.07; O 0.95 -0.88 1.91; O -1.32 1.47 -1.46; O -0.97 -2.28 0.74; In 0.70 1.65 -2.18; O -2.30 -0.05 2.00; Ga 3.19 0.45 -0.47; In -0.89 -1.50 2.77; O 0.71 -2.89 -1.40; O 2.41 2.04 -1.10; O -1.94 -1.62 -2.31; Ga 2.27 0.06 2.64", "imaginary_wavenumber_cm⁻¹": 77}, "end": {"hydrogen_is": "H on metal", "hydrogen": [{"nearest_O_Å": 2.489, "its_metals": "In at 1.83 Å (4 O), In at 1.95 Å (5 O)", "Bader_charge_e": -0.42}]}, "end_over_the_start_eV": {"r²SCAN": -0.15, "HSE06": -0.19, "DD-PBE0": -0.19, "HISS": -0.29, "HSE06, relaxed": -0.17}, "barrier_eV": {"r²SCAN": 0.27, "HSE06": 0.26, "DD-PBE0": 0.26, "HISS": 0.26, "HSE06, relaxed": 0.27}, "barrier's_range_across_methods": {"eV": 0.0, "percent_of_their_mean": 2}, "repeats": [{"method": "r²SCAN in VASP 6.6.1, with its usual PAW potentials (In_d, Ga_d, Zn, O and H), at 600 eV and at the same k-point and structures. Where a filled level lies within 0.5 eV of the conduction edge, the lower of a singlet and a triplet is taken. A charged cell's PBEsol start warns of BRMIX, as it begins from neutral atoms.", "barrier_eV": 0.26}], "zero-point_change_eV": 0.01, "rates": {"100 °C": {"prefactor_THz": 1.5, "log10_of_the_rate_per_second": {"r²SCAN": 8.5, "HSE06": 8.6, "DD-PBE0": 8.6, "HISS": 8.6, "HSE06, relaxed": 8.6}, "range_in_decades": 0.1, "H's_rate_over_D's": 0.9}, "250 °C": {"prefactor_THz": 1.7, "log10_of_the_rate_per_second": {"r²SCAN": 9.6, "HSE06": 9.7, "DD-PBE0": 9.7, "HISS": 9.7, "HSE06, relaxed": 9.7}, "range_in_decades": 0.0, "H's_rate_over_D's": 1.0}, "400 °C": {"prefactor_THz": 1.8, "log10_of_the_rate_per_second": {"r²SCAN": 10.2, "HSE06": 10.3, "DD-PBE0": 10.3, "HISS": 10.3, "HSE06, relaxed": 10.3}, "range_in_decades": 0.0, "H's_rate_over_D's": 1.0}}}, {"hop": "H moves among the metals", "saddles_on_the_way": 2, "H_moves_Å": [3.95], "film's_change": {"furthest_move": "O by 1.62 Å", "move_over_0.5_Å": "3 O and 1 Zn", "bonds_broken": "3 In–O, 1 Ga–O and 2 Zn–O", "bonds_made": "3 In–O"}, "saddle": {"its_unstable_mode_moves_most": "H", "hydrogen": [{"nearest_O_Å": 2.271, "its_metals": "In at 1.90 Å (6 O), Zn at 1.98 Å (4 O), In at 2.08 Å (5 O)", "Bader_charge_e": -0.47}], "atoms_within_3.5_Å_of_the_moving_H_xyz": "H 0.00 0.00 0.00; In 1.79 -0.18 0.62; Zn -1.68 0.94 -0.48; In -0.51 -1.70 -1.09; O -1.04 0.14 -2.02; O 0.46 -0.47 2.32; O 1.64 -1.72 -0.95; O 1.25 2.00 1.05; O -2.33 -1.31 0.02; O -1.88 1.83 1.19; In 1.03 2.52 -1.04; O 2.50 1.05 -1.27; In -0.21 1.51 2.64; In -0.62 -2.14 2.45; O -0.67 -3.28 0.48", "imaginary_wavenumber_cm⁻¹": 73}, "end": {"hydrogen_is": "H on metal", "hydrogen": [{"nearest_O_Å": 2.352, "its_metals": "Zn at 1.68 Å (4 O), In at 1.91 Å (5 O), In at 2.38 Å (6 O)", "Bader_charge_e": -0.46}]}, "end_over_the_start_eV": {"r²SCAN": 0.23, "HSE06": 0.32, "DD-PBE0": 0.33, "HISS": 0.39, "HSE06, relaxed": 0.32}, "barrier_eV": {"r²SCAN": 0.71, "HSE06": 0.75, "DD-PBE0": 0.76, "HISS": 0.8, "HSE06, relaxed": 0.76}, "barrier's_range_across_methods": {"eV": 0.1, "percent_of_their_mean": 13}, "zero-point_change_eV": 0.0, "rates": {"100 °C": {"prefactor_THz": 1.2, "log10_of_the_rate_per_second": {"r²SCAN": 2.5, "HSE06": 2.0, "DD-PBE0": 1.8, "HISS": 1.2, "HSE06, relaxed": 1.8}, "range_in_decades": 1.3, "H's_rate_over_D's": 1.0}, "250 °C": {"prefactor_THz": 1.2, "log10_of_the_rate_per_second": {"r²SCAN": 5.3, "HSE06": 4.9, "DD-PBE0": 4.8, "HISS": 4.3, "HSE06, relaxed": 4.7}, "range_in_decades": 0.9, "H's_rate_over_D's": 1.0}, "400 °C": {"prefactor_THz": 1.2, "log10_of_the_rate_per_second": {"r²SCAN": 6.8, "HSE06": 6.5, "DD-PBE0": 6.4, "HISS": 6.1, "HSE06, relaxed": 6.4}, "range_in_decades": 0.7, "H's_rate_over_D's": 1.0}}}]}], "note_on_the_runs": "A run of rough relaxations has up to four, with the time of all and the steps of the longest.", "run_times": ["rough r²SCAN relaxations of a search, in our DFT code, 16 runs (175 atoms): 252 to 1,645 s each on 4 vCPUs (AMD EPYC, Intel Xeon).", "rough r²SCAN bands, with their saddles and descents, in our DFT code, 20 runs (175 atoms): 161 to 2,461 s each on 8 vCPUs (AMD EPYC, Intel Xeon).", "rough r²SCAN bands, with their saddles and descents, in our DFT code, 45 runs (175 atoms): 312 to 7,189 s each on 4 vCPUs (AMD EPYC, Intel Xeon).", "r²SCAN saddle search and single point, in our DFT code, 6 runs (175 atoms): 468 to 989 s each on 8 vCPUs (Intel Xeon).", "single points in HSE06, DD-PBE0, HISS, with the search for lower states, in our DFT code, 10 runs (175 atoms): 42 to 58 s each on one H100.", "HSE06 saddle search and single point, in our DFT code, 5 runs (175 atoms): 32 to 43 s each on one H100.", "r²SCAN relaxation and single point, in our DFT code, 5 runs (175 atoms): 196 to 756 s each on 8 vCPUs (AMD EPYC, Intel Xeon).", "HSE06 relaxation and single point, in our DFT code, 5 runs (175 atoms): 27 to 36 s each on one H100.", "the whole cell's rough r²SCAN force constants, by finite differences, in our DFT code, 7 runs (175 atoms): 219 to 244 s each on one H100."]}